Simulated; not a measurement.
{"step": "CH3NH2* → CH2NH2* + H*", "face": "RuAl(100)", "about": "Part of a network of reactions for the thermal atomic layer deposition of RuAl on itself. The slab was cut from the crystal at rev-vdW-DF2's lattice (a = 2.993 Å), and is 8.8 Å thick, with its lowest 57% of atoms held and Al outermost. In rev-vdW-DF2 it had the lowest surface energy of 8 endings of 5 low-index faces that aren't polar, each in its smallest cell, at chemical potentials midway between those of the film's equilibria with its two neighbouring solids. In rev-vdW-DF2's tests of this slab with Cl, CO and an adatom, a finer k-mesh than the energies' moved an energy of adsorption by up to 0.02 eV (0.9%), a wider cell (where the site was the same) by 0.02 eV (0.9%), and more held layers by 0.02 eV (1.2%), where the percentages are of those energies' mean size.", "method": "Plane-wave PAW DFT in our DFT code. rev-vdW-DF2 made the structures and vibrations, from starts that learned potentials proposed, and r²SCAN+rVV10, optB88-vdW and RPBE are single points on those structures. optB88-vdW is close kin to rev-vdW-DF2, so their agreement shows little, and RPBE has no dispersion, so it binds large fragments too weakly. A star marks what is adsorbed. Each fragment is alone in its cell on a clean face, where a film that grows is crowded and rough. Energies are electronic, with no zero-point energy unless they say so. The slab is Al48Ru36, with its lowest 48 atoms held, in a cell of 1.07 nm² by 25 Å, with a dipole correction. Its k-mesh is 2×2 shifted for structures and 3×3 for energies, which are extrapolated from a Gaussian smearing of 0.2 eV. Each energy had a search for lower electronic states. rev-vdW-DF2's also tested for a magnet, and the other methods have spin only where it found one. Wavenumbers are with the slab held still, so by the reduced mass the stretch of a bond to one of its atoms is too low, by up to about half where that atom is much the lighter. Reactants and products are each at their lowest found, and apart, from runs that aren't among those timed here. Free molecules and solids were relaxed in rev-vdW-DF2 too, in cells and meshes of their own, and each method has one cutoff for them and the slab. Atoms count as bonded within 1.22 times the sum of their covalent radii plus 0.1 Å, and hollows of different stacking aren't told apart.", "search": "The learned potential PET-MAD began 18 scans and 40 guesses with the bonds half made, and refined the lowest, which it also tried at 24 other places. Another learned potential climbed from 32 copies of the lowest tops. DFT tried 1 of the lowest paths, and a lower one may exist. Moves between sites and conformers are taken to be faster than the step. One calculator jumped between all these structures, which is the likely cause of any warning on its trajectory's energy.", "known_errors": ["Against 15 barriers of small molecules on Ru, Rh, Ir and NiAl, derived from measurements (three are those of functionals that match molecular beams, one of them RPBE), the mean absolute error was 0.41 eV (46% of the mean size) in rev-vdW-DF2, 0.50 (55%) in r²SCAN+rVV10, 0.35 (39%) in optB88-vdW and 0.16 (18%) in RPBE. On average rev-vdW-DF2 put the 7 from the gas 0.56 eV (77%) too low, the 5 splittings on the surface 0.29 eV (31%) too low and the 3 recombinations 0.28 eV (22%) too high. In rev-vdW-DF2, 29 differences between them of over 0.2 eV (0.87 on average) were 58% off, and 86% had the right sign. So rev-vdW-DF2 missed our pass mark (0.2 eV and 25%, with differences under 50% off and 85% right in sign). RPBE met it. Trends between faces are barely tested. No measured case had a halogen, a precursor or a large ligand, or was on Mo or a silicide.", "A random 162 steps were searched again on PET-MAD alone, about three times as hard and from another seed. In rev-vdW-DF2 its top was over 0.1 eV lower (about 14% of a typical barrier) in 24, and that much higher in 11. Only 10 of the lower ones were converged saddles that lead to the products, and those were at most 0.5 eV lower.", "As a test of the program alone, VASP made r²SCAN+rVV10 single points on the same structures for 1099 steps of smaller fragments without spin. Its barriers differed from our DFT code's by a mean 0.004 eV (0.6% of their mean size), and by at most 0.03."], "outcome": "The top is a saddle that was converged on DFT's forces, with a negative curvature along its mode. DFT relaxations from its two sides gave the structures before and after it. Those could stop at 0.05 eV/Å, so either may be a shelf and no true minimum.", "top_above_the_reactants_eV": {"rev-vdW-DF2": 1.47, "r²SCAN+rVV10": 1.53, "optB88-vdW": 1.54, "RPBE": 1.62, "range": "0.15 eV, 10% of their mean size (0.07 eV without RPBE)"}, "top_above_the_free_molecule_eV": {"rev-vdW-DF2": 0.36, "r²SCAN+rVV10": 0.33, "optB88-vdW": 0.4, "RPBE": 1.01, "range": "0.68 eV, 130% of their mean size (0.07 eV without RPBE)", "signs": "agree"}, "reaction_energy_eV": {"rev-vdW-DF2": 0.03, "r²SCAN+rVV10": 0.27, "optB88-vdW": -0.07, "RPBE": 0.07, "range": "0.34 eV, 309% of their mean size (0.34 eV without RPBE)", "signs": "differ"}, "rates": {"about": "By transition-state theory, at kT/h over the highest in free energy of the top and the two sides, with no tunnelling, diffusion or count of equivalent paths. Where two fragments meet, a constant is per site, and is to be multiplied by both coverages. The adsorbate's atoms vibrate harmonically on a rigid slab, with imaginary modes and those under 50 cm⁻¹ raised to that, which understates the entropy of what is loosely bound.", "°C": [200, 300, 400], "forward": {"rev-vdW-DF2_zero_point_change_to_the_top_eV": -0.18, "rev-vdW-DF2_prefactor_over_the_top_at_300_°C_per_s": "1.2e+12", "log10_rate_constant_per_s": {"rev-vdW-DF2": [-1.7, 0.7, 2.5], "r²SCAN+rVV10": [-2.4, 0.2, 2.0], "optB88-vdW": [-2.4, 0.2, 2.0], "RPBE": [-3.3, -0.6, 1.3], "range": [1.6, 1.3, 1.2], "range_without_RPBE": [0.7, 0.5, 0.5]}}, "backward": {"rev-vdW-DF2_zero_point_change_to_the_top_eV": -0.02, "rev-vdW-DF2_prefactor_over_the_top_at_300_°C_per_s": "1.1e+13", "log10_rate_constant_per_s": {"rev-vdW-DF2": [-2.1, 0.6, 2.5], "r²SCAN+rVV10": [-0.2, 2.1, 3.8], "optB88-vdW": [-3.9, -0.9, 1.2], "RPBE": [-3.4, -0.5, 1.6], "range": [3.7, 3.0, 2.6], "range_without_RPBE": [3.7, 3.0, 2.6]}}, "from_the_gas": {"about": "Of an ideal gas that is trapped at every collision, and then either leaves or takes this step, on 15 sites a nm².", "collisions_per_site_and_s_at_10_Pa": [14000.0, 13000.0, 12000.0], "log10_chance_per_collision": {"rev-vdW-DF2": [-7.3, -6.7, -6.3], "r²SCAN+rVV10": [-7.0, -6.5, -6.1], "optB88-vdW": [-7.8, -7.1, -6.6], "RPBE": [-14.2, -12.4, -11.1], "range": [7.2, 5.9, 5.0], "range_without_RPBE": [0.8, 0.6, 0.5]}}}, "in_rev-vdW-DF2": {"apart": {"CH3NH2*": "N to 1 Al", "CH2NH2*": "C to 1 Al; N to 1 Al", "H*": "H to 1 Al"}, "along_the_path": {"before": {"eV_against_the_top_on_the_structures_mesh": -1.46, "parting_C1–H4_Å": 1.1, "bonded": "N to 1 Al"}, "top": {"eV_against_the_top_on_the_structures_mesh": 0.0, "parting_C1–H4_Å": 1.47, "bonded": "C to 1 Al; H to 1 Al; N to 1 Al"}, "after": {"eV_against_the_top_on_the_structures_mesh": -1.34, "parting_C1–H4_Å": 2.46, "bonded": "C to 1 Al; H to 1 Ru; N to 1 Al"}}, "at_the_top": {"bonds_to_the_slab_Å": {"C1–Al(s)": [2.4], "H4–Al(s)": [1.8], "N5–Al(s)": [2.08]}, "own_bonds_Å": {"C1–H2": 1.1, "C1–H3": 1.1, "C1–N5": 1.5, "N5–H6": 1.02, "N5–H7": 1.03}, "bader_charge_e": -0.64, "bader_charges_e": {"C1": -0.07, "H2": 0.01, "H3": 0.01, "H4": -0.14, "N5": -1.18, "H6": 0.36, "H7": 0.36}, "work_function_eV": {"clean": 3.36, "with_it": 2.76}, "largest_move_of_a_slab_atom_Å": 0.11, "wavenumbers_cm-1": "1337i 94 135 165 303 406 540 575 898 961 993 1041 1115 1251 1372 1470 1557 2934 3000 3340 3415", "structure_Å": "C1 0.00 0.00 2.19; H2 1.03 0.00 2.59; H3 -0.63 0.62 2.84; H4 -0.63 0.37 0.91; N5 -0.51 -1.41 2.11; H6 0.14 -2.06 2.55; H7 -1.40 -1.50 2.62; Al(s) 0.93 0.64 0.07; Al(s) -0.77 -1.88 0.10"}}, "notes": ["No barrier was sought between the gas and its adsorbed state."], "doubts": ["Some of these results are doubtful; see the notes after them."], "notes_on_the_results": {"doubts": ["CH3NH2* had the program's warning on its electronic state: density in vacuum."]}, "run_times": ["a search for a fragment's poses with the learned potential PET-MAD (91 atoms): 113 s on 16 vCPUs (AMD EPYC).", "a search for a step's saddles with the learned potential PET-MAD (91 atoms): 637 s on 16 vCPUs (AMD EPYC).", "rev-vdW-DF2 search for a saddle and its ends in our DFT code, with the learned potential PET-MAD choosing the steps (91 atoms): 360 s on 16 vCPUs (AMD EPYC).", "rev-vdW-DF2 relaxation of a slab in our DFT code (84 atoms): 28 s on 16 vCPUs (AMD EPYC).", "rev-vdW-DF2 single point on a slab in our DFT code, with a search for lower electronic states, 3 runs (84 to 91 atoms): 19 to 194 s each on 16 vCPUs (AMD EPYC).", "r²SCAN+rVV10 single point on a slab in our DFT code, with a search for lower electronic states, 2 runs (84 to 91 atoms): 89 to 105 s each on 16 vCPUs (AMD EPYC).", "optB88-vdW single point on a slab in our DFT code, with a search for lower electronic states, 2 runs (84 to 91 atoms): 39 to 42 s each on 16 vCPUs (AMD EPYC).", "RPBE single point on a slab in our DFT code, with a search for lower electronic states, 2 runs (84 to 91 atoms): 21 to 37 s each on 16 vCPUs (AMD EPYC).", "searches for saddles and their ends with a learned potential, and not DFT (91 atoms): 16 s on one shared H100.", "rev-vdW-DF2 force constants of an adsorbate by finite differences in our DFT code, 2 runs (91 atoms): 215 to 279 s each on 16 vCPUs (AMD EPYC)."]}